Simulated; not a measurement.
{"formula": "AgBr", "space_group": "Fm-3m", "property": "relaxed structure and formation energy", "method": {"name": "r²SCAN", "program": "dft", "known_error": "On oxides and halides in our tests, it missed measured formation enthalpies by 0.07 eV per atom and volumes by 1% on average. Its competing phases and elements may have used any of our builds. Put on one zero, their energies agreed within 0.13 meV per atom in nine of ten, but about one magnetic run in fifty ended in another state."}, "notes": ["The hull is built from a list of measured and predicted phases of these elements, in the same method. Most of those were relaxed by a learned potential and then loosely by DFT, which in a few left the potential's cell as it was.", "In our tests the cohesive energies of 22 transition metals missed by 0.4 eV per atom on average, and a compound carries its elements' errors in proportion.", "The formation energy is relative to fcc Ag and solid Br₂.", "r²SCAN puts Cu's and Ag's filled d levels too high, so such a compound's gap is typically 1 to 2 eV too narrow, and can close."], "caution": "Some of these results are doubtful; see the notes after them.", "structure": {"cell": {"a": 5.785}, "sites": [["Ag", "4a", 0, 0, 0], ["Br", "4b", 0.5, 0.5, 0.5]], "relaxed_in": "r²SCAN", "before_relaxation": {"source": "a calculated one from the Materials Project", "space_group": "P2_1/m", "cell": {"a": 4.112, "b": 4.155, "c": 5.846, "beta": 91.15}, "sites": [["Ag", "2e", 0.2085, 0.25, 0.2399], ["Br", "2e", 0.2769, 0.25, 0.7446]]}}, "values": {"formation_energy_eV_per_atom": -0.456, "energy_above_hull_meV_per_atom": 0, "cohesive_energy_eV_per_atom": 2.56, "band_gap_eV": 1.29, "gap_is_direct": false, "least_direct_gap_eV": 3.2, "density_g_per_cm3": 6.44, "volume_Å3_per_atom": 24.2, "magnetic_order": "none", "dimensions_of_bonding": 3, "is_polar": false, "nearest_neighbours_Å": {"Ag–Br": 2.89}, "neighbours": {"Ag": "6 Br at 2.89 Å [AgBr₆ octahedron]", "Br": "6 Ag at 2.89 Å"}, "lowest_mixture_of_other_formulas": [{"formula": "Ag5Br6", "space_group": "C2/m", "share_of_atoms": 0.917, "formation_energy_eV_per_atom": -0.438, "structure_is_from": "Alexandria"}, {"formula": "Ag", "share_of_atoms": 0.083}], "energy_above_that_mixture_meV_per_atom": -54}, "measured": ["Measured at an unlisted temperature: a = 5.772 Å (Hull and Keen, Physical Review B, 1999; COD 9011682). The relaxed volume is 0.7% larger.", "The measured enthalpy of formation is −0.52 eV per atom, at 298 K, from a thermochemical table, taken here to be of the form with space group Fm-3m (quoted by the CRC Handbook of Chemistry and Physics, 2000). Measured enthalpies take bromine as liquid, and the calculation as solid.", "The measured band gap is 2.69 eV, an indirect gap, at 4.2 K, by optical absorption, on a pure crystal, taken here to be of the form with space group Fm-3m (Joesten, thesis, 1966).", "The measured binding energy of the exciton is 0.032 eV, for the indirect exciton, at 2 K, from the exciton's diamagnetic shift (Stolz et al., Journal of Physics C: Solid State Physics, 1983).", "The measured electron mass is 0.215 mₑ (quoted by Rui et al., Nanomaterials, 2018).", "Another published value of the electron mass is 0.282 mₑ, a polaron mass, not the bare band mass, by cyclotron resonance (quoted by Devreese, arXiv:0709.4140, 2007).", "The measured bulk modulus is 40.5 GPa, at 300 K (quoted by Jochym and Parlinski, arXiv:1301.6254, 2013).", "The measured melting point is 705 K (quoted by Mousatov and Hartnoll, arXiv:1908.04792, 2019).", "The measured heat capacity is 26.2 J/(K·mol of atoms), at 298 K, from a thermochemical table (quoted by the CRC Handbook of Chemistry and Physics, 2000).", "The measured standard entropy is 53.55 J/(K·mol of atoms), at 298 K, from a thermochemical table (quoted by the CRC Handbook of Chemistry and Physics, 2000).", "The measured linear thermal expansion is 34.1 × 10⁻⁶/K, at room temperature (quoted by Schick et al., arXiv:1701.03966, 2017).", "The measured thermal conductivity of the lattice is 1.1 W/(m K), at room temperature (quoted by Knoop, thesis, 2022).", "The measured highest zone-centre phonon that isn't an LO mode is 85 cm⁻¹, at 25 K, from reflection spectra, on a bulk crystal (Strimer and co-authors).", "The measured static permittivity is 12.5, at room temperature (quoted by Young and Frederikse, Journal of Physical and Chemical Reference Data, 1973).", "The measured refractive index is 2.253, for light of 589.3 nm (quoted by Nezamabadi et al., European Journal of Mineralogy, 2025).", "The measured electron mobility is 60 cm²/(V s), by the Hall effect (quoted by Rui et al., Nanomaterials, 2018).", "The measured hole mobility is 2 ± 0.5 cm²/(V s), at 300 K, by the Hall effect (Hanson, thesis, 1960).", "The measured isotropic chemical shift of its Br atoms is 169.3 ppm, relative to solid KBr (quoted by Yates and Bartók, Faraday Discussions, 2025).", "The measured heat of fusion is 4.25 kJ per mole of atoms, at 700 K, by copper-block calorimetry, on a single crystal (Pankratz, Bureau of Mines Report of Investigations 7430, 1970).", "The measured activation energy for migration of its Ag atoms is 0.05 eV, for an interstitial silver ion (quoted by Wikipedia).", "The measured elastic constants are C₁₁ = 56.1 GPa, C₁₂ = 32.7 GPa and C₄₄ = 7.2 GPa, at 300 K (quoted by Jochym and Parlinski, arXiv:1301.6254, 2013).", "A measured enthalpy of formation is usually for about 298 K, and from the elements in their standard states. It includes zero-point motion and the heat that the compound and its elements take up from 0 K, which a calculated formation energy leaves out.", "A measured gap includes the effects of vibrations and of spin–orbit coupling, which usually narrow it, and an optical one is lower again by the exciton's binding. Where the gap is indirect, a value that isn't said to be direct or indirect may be the lowest direct gap.", "Measured: band gap 2.5 eV (powder, UV-vis diffuse reflectance).", "Measured: cohesive energy 2.58 eV per atom (total bonding energy per mole of formula units).", "Measured: cohesive energy 496.8 kJ/mol (enthalpy of atomisation at 298.15 K).", "Measured: cohesive energy 496.8 kJ/mol (enthalpy of atomisation at 298 K).", "Measured: density 6.47 g/cm³ (single crystal, 293 K).", "Measured: density 6.473 g/cm³ (rock-salt).", "Measured: formation enthalpy -100.37 kJ/mol (298 K).", "Measured: formation enthalpy -99.16 kJ/mol (298 K).", "Measured: formation enthalpy -99.5 kJ/mol (cubic, 293 K).", "Measured on AgBr (phase not stated): smallest direct gap 4.44 eV (4.2 K, exciton peak plus binding energy, optical absorption).", "Measured: volume 24.04 Å³/atom (diffraction)."], "notes_on_the_results": {"notes": ["DFT reaches this structure both by itself and after a learned potential has taken the relaxation's first steps. No distortion of lower symmetry was looked for, except any that an order of spins or orbitals brings, so the crystal may be unstable against one.", "The crystal's relaxation began in space group P2_1/m with 4 atoms in the primitive cell, and ended within 0.03 Å of the higher symmetry of space group Fm-3m.", "Through its 6 Br, Ag shares edges with 12 Ag, and corners with 6 Ag (Ag–Br–Ag 180°).", "Another structure of this formula, one from the Materials Project in space group P2_1/m, lies 1 meV per atom above the crystal, which counts as a tie, and has nearly the same volume.", "The relaxed crystal is itself among the listed phases, one from the Materials Project, and the Materials Project or the COD lists a sample in its space group.", "No lower state came from starting with parallel or opposed spins.", "The band gap is indirect, from L to Γ. The least direct gap lies at a point near k = (0.04, 0.04, 0). Here k is in the reciprocal axes of the conventional cell."]}, "run_times": {"relaxation_and_ground_state": ["The learned potential PET-MAD, first guess at the structure, which DFT may not use (4 atoms): 14 s on 4 vCPUs (AMD EPYC).", "r²SCAN single point, 7 runs: from 4 s (2 atoms, 6×6×6 k-mesh, spin-polarised) to 7 s (4 atoms, 96 k-points, spin-polarised) on 4 vCPUs (AMD EPYC), summing to 34 s.", "r²SCAN relaxation, 4 runs: from 4 s (2 atoms, 6×6×6 k-mesh, 2 steps) to 10 s (4 atoms, 96 k-points, 6 steps) on 4 vCPUs (AMD EPYC), summing to 30 s.", "r²SCAN single point with band energies, 3 runs (2 atoms, 6×6×6 k-mesh): from 4 s (bands at 5 k-points) to 5 s (bands at 46 k-points) on 4 vCPUs (AMD EPYC), summing to 13 s.", "Together these used 6.1 vCPU-minutes."]}}